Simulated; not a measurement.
{"material": "amorphous Ho₂O₃ on 4H-SiC", "family": "amorphous insulators on GaN and silicon carbide", "design": {"channel": "4H-SiC", "host": "Ho", "guest": null, "share": 0.5, "nitrogen": 0}, "what": "one periodic stack of partly crystallised Ho₂O₃ and 4H-SiC(0001), with two interfaces", "formula": "Ho36C120H24O66Si120", "method": "Quenched from the melt with the learned potential PET-MAD, and partly relaxed in r²SCAN (our DFT code) with the channel's inner planes held. The barriers use this stack's line-up, HSE06 edges for the channel, and dielectric-dependent PBE0 edges for the vibrating glass. The channel is two mirrored halves, whose backs are capped with hydrogen and face each other across a gap.", "check_against_measurements": {"summary": "Barriers for holes were compared with 18 photoemission values from three groups, mostly of simple oxides on GaN. A change of insulator within one group's values was 0.63 eV off, against 1.03 eV for predicting no change, but among the metal oxides alone it was hardly better than predicting no change. Barriers for electrons failed the same check (1.6 eV off, no better than no change), and oxynitrides, the interface's own dipole and the other properties are unchecked.", "properties": {"barrier for holes": {"bar": "missed, with an error in a change of 0.63 eV, where 0.5 was allowed and predicting no change gives 1.03", "least_change_taken_as_resolved": "0.65 eV"}}, "failed": {"barrier for electrons": "an error in a change of 1.63 eV, against a bar of 0.50 and 1.60 for predicting no change"}}, "known_limit": "Against 12 measured cases on GaN and SiC, ten of this method's conduction edges were within about 0.8 eV, as often high as low. MgO's was about 3 eV too low, and that of an oxide of Al and Ti 1.5 eV too high. So a change in the barrier for electrons between insulators was no better than predicting none. Where our DFT code holds a lanthanide's 4f shell in the core, it uses pslibrary's PAW files with an added f projector. That projector was set by agreement with VASP, so a repeat in VASP isn't wholly independent.", "caveats": ["The learned potential treated Ho as Y. DFT has Ho with its 4f shell in the core, so the edges leave out any 4f levels.", "By our own rule, a cell is partly crystallised if its cations' strongest Bragg peak is over half a perfect crystal's. Glassy ones have 0.15 to 0.4 of it, and some lie between.", "The hybrid's gaps of these glasses can miss those of real films by about 2 eV either way. Silica's is 9.9 eV against a measured 8.9 (Afanas'ev and Stesmans, 2000), and MgO's barriers on GaN are 2.3 eV for holes and 0.1 for electrons, against a measured 1.2 and 2.8 (Supardan and colleagues, 2019)."], "caution": "Some of these results are doubtful; see the notes after them.", "quench_ps": 14.1, "partly_crystallised": true, "strongest_bragg_peak_of_the_cations": 0.751, "barriers_ev": {"electrons": -0.368, "holes": 2.475}, "r2scan_gap_at_one_k_point_ev": 1.896, "largest_force_left_ev_angstrom": 0.087, "structure_from_learned_potential": {"lattice_angstrom": [[9.228, 5.328, 0.0], [-9.228, 5.328, 0.0], [0.0, 0.0, 44.931]], "sites_fractional": [["Si", 0.9981, 0.4984, 0.6105], ["Si", 0.1661, 0.8317, 0.6092], ["Si", 0.007, 0.0031, 0.6101], ["Si", 0.1654, 0.3339, 0.6108], ["Si", 0.3361, 0.6698, 0.6084], ["Si", 0.3337, 0.1715, 0.6108], ["Si", 0.503, 0.5053, 0.6114], ["Si", 0.6684, 0.8371, 0.6095], ["Si", 0.4956, 0.0001, 0.6097], ["Si", 0.6642, 0.3321, 0.6112], ["Si", 0.8355, 0.6717, 0.6118], ["Si", 0.8281, 0.1648, 0.6099], ["C", 0.1656, 0.6649, 0.5957], ["C", 0.3303, 0.0022, 0.5961], ["C", 0.1686, 0.1706, 0.5959], ["C", 0.334, 0.5003, 0.5966], ["C", 0.5015, 0.8363, 0.5952], ["C", 0.5007, 0.3368, 0.5969], ["C", 0.6683, 0.6693, 0.5965], ["C", 0.837, 0.0023, 0.5964], ["C", 0.664, 0.1669, 0.5958], ["C", 0.8324, 0.5014, 0.5975], ["C", 0.0008, 0.834, 0.596], ["C", 0.998, 0.3323, 0.5966], ["Si", 0.1661, 0.6661, 0.5538], ["Si", 0.3327, 0.0007, 0.554], ["Si", 0.1671, 0.1674, 0.554], ["Si", 0.3335, 0.4996, 0.5542], ["Si", 0.5005, 0.834, 0.5536], ["Si", 0.5001, 0.334, 0.5545], ["Si", 0.6669, 0.6667, 0.5543], ["Si", 0.8342, 0.0005, 0.5541], ["Si", 0.6662, 0.1669, 0.554], ["Si", 0.833, 0.5003, 0.5547], ["Si", 0.9998, 0.8332, 0.554], ["Si", 0.9996, 0.3331, 0.5542], ["C", 0.1667, 0.5, 0.54], ["C", 0.3333, 0.8333, 0.54], ["C", 0.1667, 1.0, 0.54], ["C", 0.3333, 0.3333, 0.54], ["C", 0.5, 0.6667, 0.54], ["C", 0.5, 0.1667, 0.54], ["C", 0.6667, 0.5, 0.54], ["C", 0.8333, 0.8333, 0.54], ["C", 0.6667, 1.0, 0.54], ["C", 0.8333, 0.3333, 0.54], ["C", 0.0, 0.6667, 0.54], ["C", 0.0, 0.1667, 0.54], ["Si", 0.1667, 0.5, 0.4978], ["Si", 0.3333, 0.8333, 0.4978], ["Si", 0.1667, 1.0, 0.4978], ["Si", 0.3333, 0.3333, 0.4978], ["Si", 0.5, 0.6667, 0.4978], ["Si", 0.5, 0.1667, 0.4978], ["Si", 0.6667, 0.5, 0.4978], ["Si", 0.8333, 0.8333, 0.4978], ["Si", 0.6667, 1.0, 0.4978], ["Si", 0.8333, 0.3333, 0.4978], ["Si", 0.0, 0.6667, 0.4978], ["Si", 0.0, 0.1667, 0.4978], ["C", 0.1667, 0.6667, 0.4838], ["C", 0.3333, 0.0, 0.4838], ["C", 0.1667, 0.1667, 0.4838], ["C", 0.3333, 0.5, 0.4838], ["C", 0.5, 0.8333, 0.4838], ["C", 0.5, 0.3333, 0.4838], ["C", 0.6667, 0.6667, 0.4838], ["C", 0.8333, 0.0, 0.4838], ["C", 0.6667, 0.1667, 0.4838], ["C", 0.8333, 0.5, 0.4838], ["C", 0.0, 0.8333, 0.4838], ["C", 0.0, 0.3333, 0.4838], ["Si", 0.1667, 0.6667, 0.4418], ["Si", 0.3333, 0.0, 0.4418], ["Si", 0.1667, 0.1667, 0.4418], ["Si", 0.3333, 0.5, 0.4418], ["Si", 0.5, 0.8333, 0.4418], ["Si", 0.5, 0.3333, 0.4418], ["Si", 0.6667, 0.6667, 0.4418], ["Si", 0.8333, 0.0, 0.4418], ["Si", 0.6667, 0.1667, 0.4418], ["Si", 0.8333, 0.5, 0.4418], ["Si", 0.0, 0.8333, 0.4418], ["Si", 0.0, 0.3333, 0.4418], ["C", 1.0, 0.5, 0.4279], ["C", 0.1667, 0.8333, 0.4279], ["C", 0.0, 0.0, 0.4279], ["C", 0.1667, 0.3333, 0.4279], ["C", 0.3333, 0.6667, 0.4279], ["C", 0.3333, 0.1667, 0.4279], ["C", 0.5, 0.5, 0.4279], ["C", 0.6667, 0.8333, 0.4279], ["C", 0.5, 1.0, 0.4279], ["C", 0.6667, 0.3333, 0.4279], ["C", 0.8333, 0.6667, 0.4279], ["C", 0.8333, 0.1667, 0.4279], ["Si", 1.0, 0.5, 0.3858], ["Si", 0.1667, 0.8333, 0.3858], ["Si", 0.0, 0.0, 0.3858], ["Si", 0.1667, 0.3333, 0.3858], ["Si", 0.3333, 0.6667, 0.3858], ["Si", 0.3333, 0.1667, 0.3858], ["Si", 0.5, 0.5, 0.3858], ["Si", 0.6667, 0.8333, 0.3858], ["Si", 0.5, 1.0, 0.3858], ["Si", 0.6667, 0.3333, 0.3858], ["Si", 0.8333, 0.6667, 0.3858], ["Si", 0.8333, 0.1667, 0.3858], ["C", 0.1667, 0.6667, 0.3717], ["C", 0.3333, 0.0, 0.3717], ["C", 0.1667, 0.1667, 0.3717], ["C", 0.3333, 0.5, 0.3717], ["C", 0.5, 0.8333, 0.3717], ["C", 0.5, 0.3333, 0.3717], ["C", 0.6667, 0.6667, 0.3717], ["C", 0.8333, 0.0, 0.3717], ["C", 0.6667, 0.1667, 0.3717], ["C", 0.8333, 0.5, 0.3717], ["C", 0.0, 0.8333, 0.3717], ["C", 0.0, 0.3333, 0.3717], ["H", 0.1667, 0.6667, 0.3479], ["H", 0.3333, 0.0, 0.3479], ["H", 0.1667, 0.1667, 0.3479], ["H", 0.3333, 0.5, 0.3479], ["H", 0.5, 0.8333, 0.3479], ["H", 0.5, 0.3333, 0.3479], ["H", 0.6667, 0.6667, 0.3479], ["H", 0.8333, 0.0, 0.3479], ["H", 0.6667, 0.1667, 0.3479], ["H", 0.8333, 0.5, 0.3479], ["H", 0.0, 0.8333, 0.3479], ["H", 0.0, 0.3333, 0.3479], ["Si", 0.9974, 0.4969, 0.9998], ["Si", 0.1654, 0.8296, 0.001], ["Si", 0.0084, 0.0047, 0.001], ["Si", 0.1622, 0.332, 0.0013], ["Si", 0.3349, 0.6662, 0.9998], ["Si", 0.335, 0.1761, 0.9996], ["Si", 0.5073, 0.5075, 0.0005], ["Si", 0.672, 0.8402, 0.0001], ["Si", 0.4974, 0.999, 0.9985], ["Si", 0.6669, 0.3381, 0.9986], ["Si", 0.8377, 0.6744, 0.999], ["Si", 0.8297, 0.1664, 0.9993], ["C", 0.167, 0.6637, 0.014], ["C", 0.3325, 0.0032, 0.0125], ["C", 0.1701, 0.1713, 0.0153], ["C", 0.3347, 0.5003, 0.0135], ["C", 0.5005, 0.8348, 0.0134], ["C", 0.5028, 0.3381, 0.0139], ["C", 0.6712, 0.673, 0.0141], ["C", 0.838, 0.0046, 0.0139], ["C", 0.6634, 0.1677, 0.0128], ["C", 0.8337, 0.5036, 0.0129], ["C", 0.0025, 0.8349, 0.0146], ["C", 0.996, 0.332, 0.0144], ["Si", 0.1666, 0.6658, 0.056], ["Si", 0.3334, 0.0009, 0.0555], ["Si", 0.1674, 0.1674, 0.0566], ["Si", 0.3337, 0.5002, 0.0559], ["Si", 0.5, 0.8337, 0.0557], ["Si", 0.5006, 0.334, 0.0559], ["Si", 0.6677, 0.6678, 0.056], ["Si", 0.8342, 0.001, 0.0559], ["Si", 0.6659, 0.1668, 0.0554], ["Si", 0.8332, 0.5006, 0.0555], ["Si", 0.0001, 0.8331, 0.0562], ["Si", 0.9988, 0.3328, 0.0562], ["C", 0.1667, 0.5, 0.0699], ["C", 0.3333, 0.8333, 0.0699], ["C", 0.1667, 1.0, 0.0699], ["C", 0.3333, 0.3333, 0.0699], ["C", 0.5, 0.6667, 0.0699], ["C", 0.5, 0.1667, 0.0699], ["C", 0.6667, 0.5, 0.0699], ["C", 0.8333, 0.8333, 0.0699], ["C", 0.6667, 1.0, 0.0699], ["C", 0.8333, 0.3333, 0.0699], ["C", 0.0, 0.6667, 0.0699], ["C", 0.0, 0.1667, 0.0699], ["Si", 0.1667, 0.5, 0.1121], ["Si", 0.3333, 0.8333, 0.1121], ["Si", 0.1667, 1.0, 0.1121], ["Si", 0.3333, 0.3333, 0.1121], ["Si", 0.5, 0.6667, 0.1121], ["Si", 0.5, 0.1667, 0.1121], ["Si", 0.6667, 0.5, 0.1121], ["Si", 0.8333, 0.8333, 0.1121], ["Si", 0.6667, 1.0, 0.1121], ["Si", 0.8333, 0.3333, 0.1121], ["Si", 0.0, 0.6667, 0.1121], ["Si", 0.0, 0.1667, 0.1121], ["C", 0.1667, 0.6667, 0.1261], ["C", 0.3333, 0.0, 0.1261], ["C", 0.1667, 0.1667, 0.1261], ["C", 0.3333, 0.5, 0.1261], ["C", 0.5, 0.8333, 0.1261], ["C", 0.5, 0.3333, 0.1261], ["C", 0.6667, 0.6667, 0.1261], ["C", 0.8333, 0.0, 0.1261], ["C", 0.6667, 0.1667, 0.1261], ["C", 0.8333, 0.5, 0.1261], ["C", 0.0, 0.8333, 0.1261], ["C", 0.0, 0.3333, 0.1261], ["Si", 0.1667, 0.6667, 0.1681], ["Si", 0.3333, 0.0, 0.1681], ["Si", 0.1667, 0.1667, 0.1681], ["Si", 0.3333, 0.5, 0.1681], ["Si", 0.5, 0.8333, 0.1681], ["Si", 0.5, 0.3333, 0.1681], ["Si", 0.6667, 0.6667, 0.1681], ["Si", 0.8333, 0.0, 0.1681], ["Si", 0.6667, 0.1667, 0.1681], ["Si", 0.8333, 0.5, 0.1681], ["Si", 0.0, 0.8333, 0.1681], ["Si", 0.0, 0.3333, 0.1681], ["C", 1.0, 0.5, 0.182], ["C", 0.1667, 0.8333, 0.182], ["C", 0.0, 0.0, 0.182], ["C", 0.1667, 0.3333, 0.182], ["C", 0.3333, 0.6667, 0.182], ["C", 0.3333, 0.1667, 0.182], ["C", 0.5, 0.5, 0.182], ["C", 0.6667, 0.8333, 0.182], ["C", 0.5, 1.0, 0.182], ["C", 0.6667, 0.3333, 0.182], ["C", 0.8333, 0.6667, 0.182], ["C", 0.8333, 0.1667, 0.182], ["Si", 1.0, 0.5, 0.2242], ["Si", 0.1667, 0.8333, 0.2242], ["Si", 0.0, 0.0, 0.2242], ["Si", 0.1667, 0.3333, 0.2242], ["Si", 0.3333, 0.6667, 0.2242], ["Si", 0.3333, 0.1667, 0.2242], ["Si", 0.5, 0.5, 0.2242], ["Si", 0.6667, 0.8333, 0.2242], ["Si", 0.5, 1.0, 0.2242], ["Si", 0.6667, 0.3333, 0.2242], ["Si", 0.8333, 0.6667, 0.2242], ["Si", 0.8333, 0.1667, 0.2242], ["C", 0.1667, 0.6667, 0.2382], ["C", 0.3333, 0.0, 0.2382], ["C", 0.1667, 0.1667, 0.2382], ["C", 0.3333, 0.5, 0.2382], ["C", 0.5, 0.8333, 0.2382], ["C", 0.5, 0.3333, 0.2382], ["C", 0.6667, 0.6667, 0.2382], ["C", 0.8333, 0.0, 0.2382], ["C", 0.6667, 0.1667, 0.2382], ["C", 0.8333, 0.5, 0.2382], ["C", 0.0, 0.8333, 0.2382], ["C", 0.0, 0.3333, 0.2382], ["H", 0.1667, 0.6667, 0.262], ["H", 0.3333, 0.0, 0.262], ["H", 0.1667, 0.1667, 0.262], ["H", 0.3333, 0.5, 0.262], ["H", 0.5, 0.8333, 0.262], ["H", 0.5, 0.3333, 0.262], ["H", 0.6667, 0.6667, 0.262], ["H", 0.8333, 0.0, 0.262], ["H", 0.6667, 0.1667, 0.262], ["H", 0.8333, 0.5, 0.262], ["H", 0.0, 0.8333, 0.262], ["H", 0.0, 0.3333, 0.262], ["Ho", 0.4551, 0.4348, 0.8091], ["O", 0.0272, 0.0035, 0.6463], ["O", 0.8506, 0.62, 0.8801], ["Ho", 0.0143, 0.1058, 0.74], ["O", 0.204, 0.4702, 0.9106], ["O", 0.8139, 0.1596, 0.6465], ["Ho", 0.4449, 0.2551, 0.8678], ["Ho", 0.2146, 0.9888, 0.6775], ["O", 0.4982, 0.4222, 0.9023], ["Ho", 0.3412, 0.3523, 0.6787], ["O", 0.996, 0.4858, 0.9634], ["O", 0.3818, 0.7168, 0.7586], ["O", 0.5207, 0.5174, 0.9638], ["O", 0.441, 0.1207, 0.9056], ["O", 0.2932, 0.3071, 0.846], ["O", 0.0614, 0.9045, 0.9098], ["O", 0.4432, 0.2305, 0.7975], ["O", 0.4384, 0.6606, 0.8555], ["O", 0.061, 0.1244, 0.7911], ["O", 0.2476, 0.9852, 0.7617], ["Ho", 0.1606, 0.6461, 0.9344], ["O", 0.8167, 0.3532, 0.6993], ["O", 0.6574, 0.3258, 0.6477], ["O", 0.3371, 0.6625, 0.9626], ["O", 0.3159, 0.8132, 0.9072], ["Ho", 0.0003, 0.2954, 0.8038], ["Ho", 0.5074, 0.7158, 0.679], ["Ho", 0.8108, 0.4152, 0.8565], ["O", 0.6225, 0.6939, 0.802], ["Ho", 0.6365, 0.1689, 0.9306], ["O", 0.1852, 0.7852, 0.7119], ["Ho", 0.8798, 0.9121, 0.931], ["O", 0.4892, 0.9898, 0.9616], ["O", 0.8631, 0.8658, 0.7573], ["Ho", 0.6121, 0.149, 0.8041], ["O", 0.2801, 0.5332, 0.6985], ["Ho", 0.018, 0.8424, 0.8641], ["O", 0.624, 0.9876, 0.8984], ["Ho", 0.3395, 0.387, 0.9371], ["O", 0.8324, 0.886, 0.857], ["O", 0.7909, 0.0802, 0.8161], ["Ho", 0.6705, 0.6464, 0.7477], ["O", 0.3434, 0.6781, 0.6446], ["Ho", 0.2556, 0.9965, 0.9352], ["O", 0.1659, 0.8188, 0.6458], ["Ho", 0.5196, 0.803, 0.9298], ["Ho", 0.2168, 0.0495, 0.8068], ["O", 0.6671, 0.7214, 0.9124], ["O", 0.8171, 0.166, 0.9628], ["O", 0.4109, 0.0905, 0.7049], ["O", 0.3293, 0.1811, 0.6476], ["Ho", 0.4242, 0.2366, 0.7432], ["Ho", 0.9845, 0.3019, 0.9308], ["Ho", 0.0358, 0.8053, 0.7446], ["Ho", 0.2639, 0.4819, 0.747], ["O", 0.6154, 0.4545, 0.8434], ["O", 0.6039, 0.1679, 0.7539], ["Ho", 0.1764, 0.6551, 0.6739], ["Ho", 0.8449, 0.9047, 0.8051], ["O", 0.8408, 0.6884, 0.9625], ["O", 0.3355, 0.1948, 0.9629], ["O", 0.0196, 0.3361, 0.753], ["O", 0.4528, 0.4607, 0.7611], ["O", 0.5362, 0.9058, 0.7019], ["O", 0.8191, 0.3413, 0.9046], ["O", 0.6816, 0.8554, 0.9639], ["Ho", 0.4013, 0.9137, 0.7365], ["O", 0.0007, 0.4931, 0.6475], ["O", 0.1502, 0.3249, 0.9651], ["O", 0.8861, 0.1015, 0.7026], ["O", 0.6719, 0.8425, 0.6458], ["O", 0.8359, 0.5808, 0.7432], ["O", 0.8387, 0.6819, 0.6482], ["Ho", 0.974, 0.2986, 0.6771], ["O", 0.262, 0.0093, 0.8543], ["Ho", 0.2288, 0.456, 0.8609], ["O", 0.8275, 0.3593, 0.8006], ["Ho", 0.6145, 0.124, 0.6803], ["O", 0.6638, 0.3463, 0.9618], ["O", 0.0129, 0.8452, 0.8142], ["Ho", 0.707, 0.5339, 0.9294], ["O", 0.0379, 0.9433, 0.7088], ["O", 0.033, 0.0096, 0.9655], ["O", 0.1605, 0.331, 0.6476], ["Ho", 0.4299, 0.724, 0.8064], ["Ho", 0.7249, 0.5016, 0.6802], ["O", 0.2315, 0.258, 0.7233], ["Ho", 0.8232, 0.3673, 0.7485], ["O", 0.6874, 0.7046, 0.7014], ["Ho", 0.6457, 0.6574, 0.8657], ["O", 0.5346, 0.3988, 0.7073], ["O", 0.1645, 0.8111, 0.9647], ["O", 0.2485, 0.487, 0.8059], ["O", 0.507, 0.5153, 0.6485], ["O", 0.6209, 0.1887, 0.854], ["Ho", 0.8545, 0.906, 0.6781], ["O", 0.4468, 0.9259, 0.8189], ["Ho", 0.813, 0.0923, 0.8671], ["Ho", 0.4301, 0.9518, 0.8687], ["O", 0.9874, 0.3407, 0.8527], ["O", 0.9442, 0.1155, 0.9057], ["O", 0.4824, 0.998, 0.6453]]}, "structure_after_r2scan": {"lattice_angstrom": [[9.228, 5.328, 0.0], [-9.228, 5.328, 0.0], [0.0, 0.0, 44.931]], "sites_fractional": [["Si", 0.9977, 0.4966, 0.6108], ["Si", 0.1654, 0.8291, 0.6093], ["Si", 0.0066, 0.001, 0.6102], ["Si", 0.1651, 0.3322, 0.6108], ["Si", 0.3368, 0.6685, 0.6085], ["Si", 0.3327, 0.1694, 0.6107], ["Si", 0.5018, 0.5032, 0.6113], ["Si", 0.6682, 0.8353, 0.6098], ["Si", 0.4951, 0.9988, 0.6097], ["Si", 0.6638, 0.3306, 0.6113], ["Si", 0.8343, 0.669, 0.612], ["Si", 0.8268, 0.1628, 0.6098], ["C", 0.1657, 0.6631, 0.596], ["C", 0.3294, 0.0001, 0.5962], ["C", 0.1679, 0.1689, 0.596], ["C", 0.3333, 0.4989, 0.5966], ["C", 0.5017, 0.8353, 0.5955], ["C", 0.5001, 0.335, 0.5971], ["C", 0.6675, 0.6675, 0.5967], ["C", 0.8365, 0.0006, 0.5966], ["C", 0.6633, 0.1655, 0.5959], ["C", 0.8322, 0.4998, 0.5977], ["C", 0.0, 0.8316, 0.5962], ["C", 0.9973, 0.3307, 0.5968], ["Si", 0.166, 0.6657, 0.5539], ["Si", 0.3324, 0.0004, 0.5541], ["Si", 0.167, 0.1671, 0.5541], ["Si", 0.3334, 0.4993, 0.5542], ["Si", 0.5007, 0.8339, 0.5538], ["Si", 0.5, 0.3337, 0.5545], ["Si", 0.6668, 0.6665, 0.5544], ["Si", 0.8341, 0.0001, 0.5542], ["Si", 0.666, 0.1666, 0.554], ["Si", 0.833, 0.5, 0.5548], ["Si", 0.9997, 0.8328, 0.5541], ["Si", 0.9995, 0.3328, 0.5543], ["C", 0.1667, 0.5, 0.54], ["C", 0.3333, 0.8333, 0.54], ["C", 0.1667, 1.0, 0.54], ["C", 0.3333, 0.3333, 0.54], ["C", 0.5, 0.6667, 0.54], ["C", 0.5, 0.1667, 0.54], ["C", 0.6667, 0.5, 0.54], ["C", 0.8333, 0.8333, 0.54], ["C", 0.6667, 1.0, 0.54], ["C", 0.8333, 0.3333, 0.54], ["C", 0.0, 0.6667, 0.54], ["C", 0.0, 0.1667, 0.54], ["Si", 0.1667, 0.5, 0.4978], ["Si", 0.3333, 0.8333, 0.4978], ["Si", 0.1667, 1.0, 0.4978], ["Si", 0.3333, 0.3333, 0.4978], ["Si", 0.5, 0.6667, 0.4978], ["Si", 0.5, 0.1667, 0.4978], ["Si", 0.6667, 0.5, 0.4978], ["Si", 0.8333, 0.8333, 0.4978], ["Si", 0.6667, 1.0, 0.4978], ["Si", 0.8333, 0.3333, 0.4978], ["Si", 0.0, 0.6667, 0.4978], ["Si", 0.0, 0.1667, 0.4978], ["C", 0.1667, 0.6667, 0.4838], ["C", 0.3333, 0.0, 0.4838], ["C", 0.1667, 0.1667, 0.4838], ["C", 0.3333, 0.5, 0.4838], ["C", 0.5, 0.8333, 0.4838], ["C", 0.5, 0.3333, 0.4838], ["C", 0.6667, 0.6667, 0.4838], ["C", 0.8333, 0.0, 0.4838], ["C", 0.6667, 0.1667, 0.4838], ["C", 0.8333, 0.5, 0.4838], ["C", 0.0, 0.8333, 0.4838], ["C", 0.0, 0.3333, 0.4838], ["Si", 0.1667, 0.6667, 0.4418], ["Si", 0.3333, 0.0, 0.4418], ["Si", 0.1667, 0.1667, 0.4418], ["Si", 0.3333, 0.5, 0.4418], ["Si", 0.5, 0.8333, 0.4418], ["Si", 0.5, 0.3333, 0.4418], ["Si", 0.6667, 0.6667, 0.4418], ["Si", 0.8333, 0.0, 0.4418], ["Si", 0.6667, 0.1667, 0.4418], ["Si", 0.8333, 0.5, 0.4418], ["Si", 0.0, 0.8333, 0.4418], ["Si", 0.0, 0.3333, 0.4418], ["C", 1.0, 0.5, 0.4279], ["C", 0.1667, 0.8333, 0.4279], ["C", 0.0, 0.0, 0.4279], ["C", 0.1667, 0.3333, 0.4279], ["C", 0.3333, 0.6667, 0.4279], ["C", 0.3333, 0.1667, 0.4279], ["C", 0.5, 0.5, 0.4279], ["C", 0.6667, 0.8333, 0.4279], ["C", 0.5, 1.0, 0.4279], ["C", 0.6667, 0.3333, 0.4279], ["C", 0.8333, 0.6667, 0.4279], ["C", 0.8333, 0.1667, 0.4279], ["Si", 1.0, 0.5, 0.3858], ["Si", 0.1667, 0.8333, 0.3858], ["Si", 0.0, 0.0, 0.3858], ["Si", 0.1667, 0.3333, 0.3858], ["Si", 0.3333, 0.6667, 0.3858], ["Si", 0.3333, 0.1667, 0.3858], ["Si", 0.5, 0.5, 0.3858], ["Si", 0.6667, 0.8333, 0.3858], ["Si", 0.5, 1.0, 0.3858], ["Si", 0.6667, 0.3333, 0.3858], ["Si", 0.8333, 0.6667, 0.3858], ["Si", 0.8333, 0.1667, 0.3858], ["C", 0.1667, 0.6667, 0.3717], ["C", 0.3333, 0.0, 0.3717], ["C", 0.1667, 0.1667, 0.3717], ["C", 0.3333, 0.5, 0.3717], ["C", 0.5, 0.8333, 0.3717], ["C", 0.5, 0.3333, 0.3717], ["C", 0.6667, 0.6667, 0.3717], ["C", 0.8333, 0.0, 0.3717], ["C", 0.6667, 0.1667, 0.3717], ["C", 0.8333, 0.5, 0.3717], ["C", 0.0, 0.8333, 0.3717], ["C", 0.0, 0.3333, 0.3717], ["H", 0.1667, 0.6667, 0.3479], ["H", 0.3333, 0.0, 0.3479], ["H", 0.1667, 0.1667, 0.3479], ["H", 0.3333, 0.5, 0.3479], ["H", 0.5, 0.8333, 0.3479], ["H", 0.5, 0.3333, 0.3479], ["H", 0.6667, 0.6667, 0.3479], ["H", 0.8333, 0.0, 0.3479], ["H", 0.6667, 0.1667, 0.3479], ["H", 0.8333, 0.5, 0.3479], ["H", 0.0, 0.8333, 0.3479], ["H", 0.0, 0.3333, 0.3479], ["Si", 0.9973, 0.4946, 0.9992], ["Si", 0.1647, 0.8262, 0.0003], ["Si", 0.0064, 0.0031, 0.0009], ["Si", 0.1632, 0.3308, 0.0012], ["Si", 0.3364, 0.6652, 1.0], ["Si", 0.333, 0.1704, 0.9993], ["Si", 0.5049, 0.5035, 0.0002], ["Si", 0.6724, 0.8382, 0.9999], ["Si", 0.4975, 0.9967, 0.9983], ["Si", 0.6665, 0.3351, 0.9984], ["Si", 0.8371, 0.6722, 0.9989], ["Si", 0.8304, 0.1646, 0.9992], ["C", 0.167, 0.6615, 0.0137], ["C", 0.332, 0.9996, 0.0123], ["C", 0.1696, 0.1691, 0.015], ["C", 0.3348, 0.4989, 0.0136], ["C", 0.5016, 0.8337, 0.0133], ["C", 0.5014, 0.3346, 0.0134], ["C", 0.6696, 0.6697, 0.0136], ["C", 0.837, 0.0025, 0.014], ["C", 0.6638, 0.1659, 0.0126], ["C", 0.8336, 0.5014, 0.0125], ["C", 0.0024, 0.8333, 0.0141], ["C", 0.9966, 0.3305, 0.0141], ["Si", 0.1665, 0.6652, 0.0559], ["Si", 0.3331, 0.0002, 0.0554], ["Si", 0.1674, 0.1671, 0.0564], ["Si", 0.3337, 0.4998, 0.0559], ["Si", 0.5003, 0.8336, 0.0557], ["Si", 0.5002, 0.3334, 0.0557], ["Si", 0.6673, 0.6672, 0.0558], ["Si", 0.834, 0.0007, 0.0559], ["Si", 0.6659, 0.1665, 0.0553], ["Si", 0.8333, 0.5002, 0.0553], ["Si", 0.0002, 0.833, 0.056], ["Si", 0.9989, 0.3325, 0.056], ["C", 0.1667, 0.5, 0.0699], ["C", 0.3333, 0.8333, 0.0699], ["C", 0.1667, 1.0, 0.0699], ["C", 0.3333, 0.3333, 0.0699], ["C", 0.5, 0.6667, 0.0699], ["C", 0.5, 0.1667, 0.0699], ["C", 0.6667, 0.5, 0.0699], ["C", 0.8333, 0.8333, 0.0699], ["C", 0.6667, 1.0, 0.0699], ["C", 0.8333, 0.3333, 0.0699], ["C", 0.0, 0.6667, 0.0699], ["C", 0.0, 0.1667, 0.0699], ["Si", 0.1667, 0.5, 0.1121], ["Si", 0.3333, 0.8333, 0.1121], ["Si", 0.1667, 1.0, 0.1121], ["Si", 0.3333, 0.3333, 0.1121], ["Si", 0.5, 0.6667, 0.1121], ["Si", 0.5, 0.1667, 0.1121], ["Si", 0.6667, 0.5, 0.1121], ["Si", 0.8333, 0.8333, 0.1121], ["Si", 0.6667, 1.0, 0.1121], ["Si", 0.8333, 0.3333, 0.1121], ["Si", 0.0, 0.6667, 0.1121], ["Si", 0.0, 0.1667, 0.1121], ["C", 0.1667, 0.6667, 0.1261], ["C", 0.3333, 0.0, 0.1261], ["C", 0.1667, 0.1667, 0.1261], ["C", 0.3333, 0.5, 0.1261], ["C", 0.5, 0.8333, 0.1261], ["C", 0.5, 0.3333, 0.1261], ["C", 0.6667, 0.6667, 0.1261], ["C", 0.8333, 0.0, 0.1261], ["C", 0.6667, 0.1667, 0.1261], ["C", 0.8333, 0.5, 0.1261], ["C", 0.0, 0.8333, 0.1261], ["C", 0.0, 0.3333, 0.1261], ["Si", 0.1667, 0.6667, 0.1681], ["Si", 0.3333, 0.0, 0.1681], ["Si", 0.1667, 0.1667, 0.1681], ["Si", 0.3333, 0.5, 0.1681], ["Si", 0.5, 0.8333, 0.1681], ["Si", 0.5, 0.3333, 0.1681], ["Si", 0.6667, 0.6667, 0.1681], ["Si", 0.8333, 0.0, 0.1681], ["Si", 0.6667, 0.1667, 0.1681], ["Si", 0.8333, 0.5, 0.1681], ["Si", 0.0, 0.8333, 0.1681], ["Si", 0.0, 0.3333, 0.1681], ["C", 1.0, 0.5, 0.182], ["C", 0.1667, 0.8333, 0.182], ["C", 0.0, 0.0, 0.182], ["C", 0.1667, 0.3333, 0.182], ["C", 0.3333, 0.6667, 0.182], ["C", 0.3333, 0.1667, 0.182], ["C", 0.5, 0.5, 0.182], ["C", 0.6667, 0.8333, 0.182], ["C", 0.5, 1.0, 0.182], ["C", 0.6667, 0.3333, 0.182], ["C", 0.8333, 0.6667, 0.182], ["C", 0.8333, 0.1667, 0.182], ["Si", 1.0, 0.5, 0.2242], ["Si", 0.1667, 0.8333, 0.2242], ["Si", 0.0, 0.0, 0.2242], ["Si", 0.1667, 0.3333, 0.2242], ["Si", 0.3333, 0.6667, 0.2242], ["Si", 0.3333, 0.1667, 0.2242], ["Si", 0.5, 0.5, 0.2242], ["Si", 0.6667, 0.8333, 0.2242], ["Si", 0.5, 1.0, 0.2242], ["Si", 0.6667, 0.3333, 0.2242], ["Si", 0.8333, 0.6667, 0.2242], ["Si", 0.8333, 0.1667, 0.2242], ["C", 0.1667, 0.6667, 0.2382], ["C", 0.3333, 0.0, 0.2382], ["C", 0.1667, 0.1667, 0.2382], ["C", 0.3333, 0.5, 0.2382], ["C", 0.5, 0.8333, 0.2382], ["C", 0.5, 0.3333, 0.2382], ["C", 0.6667, 0.6667, 0.2382], ["C", 0.8333, 0.0, 0.2382], ["C", 0.6667, 0.1667, 0.2382], ["C", 0.8333, 0.5, 0.2382], ["C", 0.0, 0.8333, 0.2382], ["C", 0.0, 0.3333, 0.2382], ["H", 0.1667, 0.6667, 0.262], ["H", 0.3333, 0.0, 0.262], ["H", 0.1667, 0.1667, 0.262], ["H", 0.3333, 0.5, 0.262], ["H", 0.5, 0.8333, 0.262], ["H", 0.5, 0.3333, 0.262], ["H", 0.6667, 0.6667, 0.262], ["H", 0.8333, 0.0, 0.262], ["H", 0.6667, 0.1667, 0.262], ["H", 0.8333, 0.5, 0.262], ["H", 0.0, 0.8333, 0.262], ["H", 0.0, 0.3333, 0.262], ["Ho", 0.4604, 0.4295, 0.8092], ["O", 0.0269, 0.9996, 0.6464], ["O", 0.8611, 0.6132, 0.8776], ["Ho", 0.0181, 0.0963, 0.739], ["O", 0.207, 0.4578, 0.9096], ["O", 0.8106, 0.1569, 0.6465], ["Ho", 0.4508, 0.2482, 0.8668], ["Ho", 0.2173, 0.9846, 0.6768], ["O", 0.4986, 0.4145, 0.9013], ["Ho", 0.3428, 0.3489, 0.6784], ["O", 0.996, 0.4814, 0.9625], ["O", 0.3799, 0.7078, 0.7587], ["O", 0.5135, 0.5075, 0.9629], ["O", 0.4499, 0.1171, 0.9048], ["O", 0.2903, 0.2832, 0.8435], ["O", 0.0711, 0.906, 0.9093], ["O", 0.4498, 0.2249, 0.7972], ["O", 0.4458, 0.6186, 0.8512], ["O", 0.061, 0.1171, 0.79], ["O", 0.2486, 0.9801, 0.762], ["Ho", 0.1694, 0.6369, 0.9351], ["O", 0.8157, 0.3422, 0.6994], ["O", 0.6577, 0.3237, 0.6479], ["O", 0.3434, 0.6633, 0.9627], ["O", 0.3196, 0.8071, 0.9069], ["Ho", 0.0008, 0.2852, 0.8029], ["Ho", 0.5096, 0.7105, 0.679], ["Ho", 0.8161, 0.4042, 0.8557], ["O", 0.6311, 0.6899, 0.799], ["Ho", 0.6425, 0.1633, 0.931], ["O", 0.1887, 0.7791, 0.7118], ["Ho", 0.8857, 0.9043, 0.9305], ["O", 0.4895, 0.9871, 0.9612], ["O", 0.8704, 0.8585, 0.7571], ["Ho", 0.6147, 0.1376, 0.804], ["O", 0.2875, 0.529, 0.6988], ["Ho", 0.0232, 0.8374, 0.864], ["O", 0.6276, 0.9797, 0.8986], ["Ho", 0.3353, 0.3664, 0.9364], ["O", 0.8358, 0.877, 0.8569], ["O", 0.7971, 0.0737, 0.816], ["Ho", 0.6769, 0.6396, 0.7478], ["O", 0.3467, 0.6768, 0.6449], ["Ho", 0.2661, 0.9859, 0.9342], ["O", 0.1655, 0.8132, 0.6462], ["Ho", 0.5259, 0.7966, 0.9302], ["Ho", 0.2197, 0.0526, 0.807], ["O", 0.6692, 0.7127, 0.9123], ["O", 0.8189, 0.1646, 0.9626], ["O", 0.4101, 0.0818, 0.7051], ["O", 0.3282, 0.1774, 0.6477], ["Ho", 0.4261, 0.2289, 0.7428], ["Ho", 0.9879, 0.2925, 0.9307], ["Ho", 0.041, 0.7999, 0.7442], ["Ho", 0.2668, 0.4727, 0.747], ["O", 0.6202, 0.4441, 0.8429], ["O", 0.6058, 0.1586, 0.7539], ["Ho", 0.1794, 0.6496, 0.6736], ["Ho", 0.8504, 0.8991, 0.8049], ["O", 0.8387, 0.6855, 0.9623], ["O", 0.3322, 0.1819, 0.9622], ["O", 0.0203, 0.3287, 0.7525], ["O", 0.4568, 0.4527, 0.7609], ["O", 0.5356, 0.9006, 0.7015], ["O", 0.8241, 0.3171, 0.9023], ["O", 0.6847, 0.8529, 0.9636], ["Ho", 0.4018, 0.9059, 0.7361], ["O", 0.0012, 0.49, 0.6481], ["O", 0.1565, 0.3276, 0.9648], ["O", 0.8925, 0.0922, 0.7017], ["O", 0.6733, 0.8399, 0.6463], ["O", 0.8397, 0.5724, 0.7423], ["O", 0.8355, 0.6766, 0.6487], ["Ho", 0.9711, 0.2884, 0.6763], ["O", 0.271, 0.0035, 0.8533], ["Ho", 0.2311, 0.4336, 0.86], ["O", 0.8267, 0.3465, 0.8002], ["Ho", 0.6117, 0.1191, 0.6801], ["O", 0.6632, 0.3408, 0.9613], ["O", 0.0198, 0.8467, 0.8148], ["Ho", 0.6959, 0.5268, 0.9319], ["O", 0.0408, 0.9343, 0.7084], ["O", 0.0249, 0.0105, 0.9653], ["O", 0.1612, 0.3295, 0.6478], ["Ho", 0.4361, 0.7109, 0.8055], ["Ho", 0.7294, 0.4941, 0.6806], ["O", 0.2353, 0.2496, 0.7233], ["Ho", 0.8233, 0.357, 0.7482], ["O", 0.6866, 0.696, 0.7018], ["Ho", 0.6555, 0.6445, 0.8661], ["O", 0.5362, 0.3874, 0.7066], ["O", 0.1648, 0.8042, 0.9639], ["O", 0.2487, 0.4735, 0.8048], ["O", 0.5037, 0.5115, 0.6485], ["O", 0.6234, 0.182, 0.8532], ["Ho", 0.8556, 0.8937, 0.6777], ["O", 0.4647, 0.9119, 0.8213], ["Ho", 0.8163, 0.087, 0.8676], ["Ho", 0.4372, 0.9509, 0.8691], ["O", 0.9931, 0.3316, 0.8512], ["O", 0.9494, 0.1081, 0.9052], ["O", 0.4801, 0.997, 0.6454]]}, "definitions": "The barrier for holes is the channel's valence edge less the insulator's, and that for electrons is the insulator's conduction edge less the channel's. By our own rule, the glass's valence edge passes over one filled level for every 20 anions, which in oxides usually puts it 0.2 to 0.7 eV under the highest, and with nitrogen can put it further. Its conduction edge passes over up to as many empty levels that are spread over fewer than ten atoms.", "notes_on_the_results": {"caveats": ["Half or more of this design's stacks partly crystallised, so its mean barriers aren't those of a wholly amorphous insulator."]}, "run_times": ["r²SCAN and HSE06 on the channel's crystal in our DFT code (8 atoms): 8 s on 16 vCPUs (Intel Xeon).", "melt, quench and vibrations of the glass with PET-MAD, 6 runs (95 atoms): 888 to 1,069 s each on 4 vCPUs (Intel Xeon).", "r²SCAN relaxation of the glass in our DFT code, 6 runs (95 atoms): 86 to 418 s each on 16 vCPUs (AMD EPYC).", "levels of the glass in our DFT code, once with HSE06 and twice with dielectric-dependent PBE0, 6 runs (95 atoms): 182 to 625 s each on 16 vCPUs (AMD EPYC, Intel Xeon).", "melt and quench of the insulator on the channel with PET-MAD, 10 runs (270 atoms): 905 to 1,355 s each on 16 vCPUs (AMD EPYC, Intel Xeon).", "r²SCAN relaxation of the stack in our DFT code, 10 runs (366 atoms): 257 to 642 s each on 16 vCPUs (AMD EPYC, Intel Xeon)."]}